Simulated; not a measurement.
{"material": "amorphous Hf₃₅Ti₃₄Sc₃₁ oxide", "nominal_atomic_percent": {"Hf": 12.3, "O": 64.85, "Sc": 10.9, "Ti": 11.95}, "how_its_cells_were_made": "The learned potential PET-MAD-S 1.6 cooled 6 melts of about 100 atoms (starting temperature 3700 to 4500 K) at 82 to 98 K/ps, with its pressure corrected to DFT's, to 45% of their starting temperature, and then to 300 K in a few ps. VASP, in r²SCAN+rVV10 without spin, then relaxed each glass's atoms and volume at 0 K. Springs kept the hot anions from pairing. So fast a quench leaves more disorder than a real glass has, and the composition may really crystallise or unmix.", "cell": "Number 2 of 6. One cell's values scatter about the glass's.", "atoms_in_the_cell": {"Hf": 12, "O": 66, "Sc": 12, "Ti": 12}, "structure": {"method": "A learned potential's quench, last relaxed in r²SCAN+rVV10 by our DFT code.", "cubic_cell_side_angstrom": 10.682, "positions_angstrom": {"Hf": [[0.28, 10.19, 8.21], [4.29, 10.37, 9.19], [3.8, 10.1, 1.67], [6.92, 2.95, 10.29], [0.01, 2.96, 8.43], [0.89, 0.8, 0.88], [5.84, 2.1, 7.25], [4.73, 10.64, 4.96], [8.82, 8.49, 1.38], [3.84, 4.74, 7.97], [2.12, 7.58, 7.31], [3.4, 2.52, 0.16]], "O": [[7.57, 9.63, 2.61], [10.31, 3.56, 6.7], [9.35, 7.94, 5.51], [1.2, 2.48, 10.45], [8.01, 1.67, 3.11], [4.96, 5.61, 1.57], [7.61, 4.19, 0.98], [2.55, 3.91, 1.55], [1.79, 9.24, 1.73], [5.44, 5.77, 6.78], [1.49, 8.18, 4.29], [6.02, 4.18, 4.03], [7.56, 6.88, 3.88], [5.04, 0.51, 3.0], [5.76, 3.78, 8.65], [3.68, 8.27, 6.08], [9.72, 1.19, 8.72], [4.63, 6.35, 4.11], [0.58, 6.42, 6.78], [3.3, 4.38, 9.91], [3.4, 6.66, 8.59], [4.32, 3.27, 6.46], [8.06, 6.67, 1.22], [8.7, 5.62, 6.38], [5.28, 2.49, 0.74], [0.53, 10.14, 10.15], [1.0, 3.12, 4.45], [10.61, 7.71, 0.79], [5.51, 8.81, 8.44], [6.16, 1.31, 5.34], [8.49, 3.8, 9.17], [2.56, 1.23, 2.18], [6.01, 6.43, 9.69], [0.26, 4.8, 9.43], [7.76, 9.05, 10.41], [9.99, 8.28, 3.14], [1.26, 1.22, 7.53], [3.81, 1.84, 8.83], [3.96, 9.08, 3.53], [2.95, 5.66, 6.19], [0.59, 8.0, 8.69], [2.42, 6.54, 2.88], [6.03, 9.08, 5.53], [9.11, 9.4, 8.06], [0.62, 0.15, 4.01], [3.42, 4.03, 4.05], [8.59, 6.52, 9.1], [5.36, 10.44, 0.42], [8.56, 4.43, 3.71], [2.64, 9.4, 8.56], [2.93, 0.42, 0.01], [7.25, 7.47, 7.33], [10.68, 1.97, 2.41], [0.88, 9.26, 6.46], [6.5, 1.03, 8.77], [2.11, 3.56, 7.59], [10.64, 4.89, 1.31], [3.79, 8.53, 0.2], [9.82, 10.46, 1.52], [9.09, 10.34, 4.74], [7.3, 3.29, 6.57], [0.09, 5.6, 4.19], [2.96, 1.14, 5.16], [4.4, 0.42, 7.04], [7.85, 1.34, 0.28], [2.11, 6.47, 0.35]], "Sc": [[6.93, 5.45, 2.45], [1.69, 8.45, 10.33], [8.17, 0.12, 9.34], [9.62, 7.37, 7.52], [9.08, 5.27, 10.65], [6.62, 0.65, 1.76], [7.39, 2.9, 4.61], [7.73, 8.81, 4.47], [10.4, 3.95, 3.04], [1.08, 4.69, 5.89], [7.37, 4.97, 7.75], [4.18, 6.6, 10.57]], "Ti": [[0.01, 9.19, 4.89], [9.46, 0.58, 3.11], [3.51, 5.09, 2.59], [7.12, 7.72, 9.25], [1.42, 4.8, 0.13], [1.72, 1.61, 3.85], [0.94, 7.72, 2.37], [9.06, 6.09, 4.73], [4.68, 4.8, 5.15], [2.87, 1.83, 7.09], [5.54, 7.83, 6.87], [3.3, 7.64, 4.33]]}}, "density": {"method": "The volume that VASP's r²SCAN+rVV10 gave after the learned potential's quench.", "known_error": "It was 4% from the measured density (root mean square) in 45 oxide glasses and dense films.", "g_per_cm3": 5.87}, "thermal_conductivity": {"method": "Calculated by the harmonic theory of Allen and Feldman, in r²SCAN+rVV10 without spin, by our plane-wave PAW DFT code. That relaxed the cell's atoms again at its volume, to 0.003 eV/Å, and found its force constants by perturbation theory, at 500 eV and Γ. They were interpolated to 4×4×4 wavevectors, with the long-ranged forces of the Born charges. A mode's diffusivity sums its couplings to the others by the heat flux, and we gave that sum's delta function a Gaussian's standard deviation of 1.2 meV, which is four spacings of the lower half of the modes. The modes have Bose–Einstein statistics, and the structure is frozen at every temperature. Anharmonicity, the long free paths of sound waves, any electrons' heat and a film's interfaces are left out.", "known_error": "It usually reads low, and it failed its check on films. For about 55 bulk oxide glasses at room temperature, it gave a median 0.8 of the measured value, and 0.65 to 1.1 for eight in ten. About a quarter of those were measured as diffusivities, which we multiplied by our own heat capacities. For 19 oxide and nitride films the median was 0.8 too, but that range was 0.5 to 1.6, and it predicted the changes between one laboratory's films no better than assuming none. In–Zn and In–Ga–Zn oxides read 0.45 to 0.75, and no oxide of Hf or Zr could be checked. Other temperatures are nearly unchecked, and the cold values can be much lower still, as Si₃N₄'s was at 100 K.", "at_300_k_w_per_m_k": 0.967, "along_x_y_and_z_at_300_k_w_per_m_k": [0.948, 0.921, 1.03], "by_temperature_w_per_m_k": {"100 K": 0.439, "150 K": 0.637, "200 K": 0.784, "250 K": 0.89, "300 K": 0.967, "400 K": 1.06, "500 K": 1.12, "600 K": 1.15}}, "dielectric_response": {"method": "Perturbation theory in r²SCAN+rVV10 by our DFT code, on a shifted 2×2×2 mesh, with the ions' part from the harmonic modes at Γ. One soft mode can dominate that part in a cell.", "known_error": "These weren't themselves checked against measurements. In 356 oxide cells both constants were a median 2% above those of a method in VASP, whose static constant erred by about 25% against measured oxides. That one was 1.6 to 1.8 times too high for five of nine films with much La or Zr, and only 0.4 to 0.6 of the four highest measured constants, those of Nb₂O₅, SrTa₂O₆, LaLuO₃ and a bismuth borate.", "electronic_dielectric_constant": 4.63, "static_dielectric_constant": 23.9, "mean_born_charges_e": {"Hf": 5.0, "O": -2.49, "Sc": 3.97, "Ti": 4.7}}, "run_times": ["r²SCAN+rVV10 relaxation, perturbation theory with a field and Allen–Feldman sums in our DFT code (102 atoms): 735 s on 16 vCPUs (AMD EPYC)."]}